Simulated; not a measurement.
{"formula": "Li4Be3(AsO4)3Cl", "space_group": "P-43n", "property": "electric field gradients and quadrupole couplings", "method": {"name": "r²SCAN", "program": "dft", "known_error": "In our tests on 74 crystals, 83 quadrupole couplings of various elements lay typically 10% from the measured ones, and within 25% four times in five, though small ones can be far off."}, "notes": ["The gradients are for atoms at rest. Vzz is the tensor's principal value of largest size. A coupling is the size of eQVzz/h, for the isotope's tabulated quadrupole moment Q (Stone, IAEA, INDC(NDS)-0833, 2021).", "The remaining notes are on the crystal's structure and ground state.", "The gap in r²SCAN is typically 20 to 30% too narrow, by our tests."], "values": {"sites": {"Li": {"Vzz_1e21_V_per_m2": 0.0}, "Be": {"Vzz_1e21_V_per_m2": -0.02, "asymmetry": 0.0, "isotope": "9Be", "quadrupole_coupling_size_MHz": 0.026, "highest_NQR_line_MHz": 0.013}, "As": {"Vzz_1e21_V_per_m2": -0.6, "asymmetry": 0.0, "Vzz_axis": "along ⟨100⟩", "isotope": "75As", "quadrupole_coupling_size_MHz": 4.49, "highest_NQR_line_MHz": 2.25}, "O": {"Vzz_1e21_V_per_m2": 12.9, "asymmetry": 0.3, "isotope": "17O", "quadrupole_coupling_size_MHz": 7.96, "highest_NQR_line_MHz": 2.35}, "Cl": {"Vzz_1e21_V_per_m2": 0.0}}}, "structure": {"cell": {"a": 8.226}, "sites": [["Li", "8e", 0.171, 0.171, 0.171], ["Be", "6c", 0.25, 0.5, 0], ["As", "6d", 0.25, 0, 0.5], ["O", "24i", 0.0948, 0.3588, 0.6356], ["Cl", "2a", 0, 0, 0]], "relaxed_in": "r²SCAN", "starting_structure": "a measured one from the Crystallography Open Database"}, "ground_state": {"method": "r²SCAN", "program": "dft", "energy_above_hull_meV_per_atom": 0, "magnetic_order": "none"}, "notes_on_the_results": {"notes": ["Among the atoms of As, Vzz lies along 3 different directions.", "By Löwdin's projections, As's p orbital along the axis of Vzz holds 0.66 electrons, and the two across it 0.65 each on average. These counts move charge from anions to cations, so they compare only between sites with like neighbours, and to about 0.03 electron. In our tests an imbalance of under 0.2 electron followed the gradient poorly.", "At Li, Vzz is under 0.005 in size, and is counted as zero."]}, "run_times": {"this_property": ["r²SCAN single point with electric field gradients (46 atoms, 5×5×5 k-mesh): 12 s on 16 vCPUs (AMD EPYC).", "r²SCAN single point (46 atoms, 5×5×5 k-mesh): 17 s on 16 vCPUs (AMD EPYC).", "Together these used 7.7 vCPU-minutes."]}}